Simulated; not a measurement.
{"formula": "Au4InGeSb2", "space_group": "Fmmm", "property": "optical response and colour of a metal", "method": {"name": "r²SCAN", "program": "dft", "known_error": "In our tests on 21 metals, its reflectance near 633 nm missed the measured one by 4 percentage points in the median, but by 19 to 28 in copper, TiN and AuAl₂, and in an earlier test by 38 in VN."}, "notes": ["The spectrum is that of independent particles, without local fields or spin–orbit coupling. The free electrons' damping isn't calculated, but taken as 0.1 eV. The transitions between bands are smeared by 0.1 eV, and their lifetimes, which would smooth peaks and dips, are left out.", "A reflectance is a flat surface's at normal incidence, and the colour is that of its mirror reflection in daylight. They and ε are means over polarisations. The film is free-standing and has that mean ε, and the sunlight is AM1.5G. The sphere is far smaller than the wavelength, and a value for a range is a mean over photon energy. The dip is the lowest clear local minimum from 390 to 750 nm, and its place is only rough.", "r²SCAN puts the filled d bands of Au too high, so any transitions from them begin too low, in a true metal by some tenths of an eV.", "The lowest plasmon is taken as the first energy at which ε₁ rises through zero with an ε₂ under 2, or under 5 if that zero is sharp. The strongest peak of energy loss can lie far higher. Over 8 eV ε₁ often grazes zero, so the plasmon can be many eV wide, and another zero could have counted. Its energy hasn't been tested against measurement."], "values": {"unscreened_plasma_energy_of_free_electrons_eV": 8.61, "least_unscreened_plasma_energy_over_polarisations_eV": 8.2, "polarisation_of_plasmon_and_onset": "none, as they are those of the mean ε", "lowest_plasmon_eV": 10.08, "interband_onset_eV": null, "reflectance_percent": {"450 nm": 83, "550 nm": 83, "633 nm": 77, "650 nm": 76}, "permittivity_at_633_nm": {"ε1": -26, "ε2": 30}, "dip_in_reflectance": {"wavelength_nm": 670, "reflectance_percent": 76}, "interband_ε2": {"0.5 eV": 62, "0.75 eV": 38, "1 eV": 33, "1.25 eV": 34, "1.5 eV": 25, "2 eV": 28, "3 eV": 7.0, "5 eV": 3.3}, "plasmonic_quality_−ε1/ε2_at_633_nm": 0.88, "colour_CIELAB": {"L*": 92, "a*": -2, "b*": -1, "C*": 2}, "sunlight_absorbed_by_an_opaque_piece_percent": 16, "daylight_through_a_10_nm_film_percent": 14, "width_of_hyperbolic_range_eV": 0.0, "absorption_of_a_small_sphere_in_water_um2_per_um3": {"400 to 700 nm": 7.1, "700 to 1350 nm": 2.0}, "mean_interband_ε2_from_800_to_2500_nm": 36}, "structure": {"cell": {"a": 7.92, "b": 7.968, "c": 11.278}, "sites": [["Au", "8e", 0.25, 0.25, 0], ["Au", "8i", 0, 0, 0.2588], ["In", "4a", 0, 0, 0], ["Ge", "4b", 0, 0, 0.5], ["Sb", "8f", 0.25, 0.25, 0.25]], "relaxed_in": "r²SCAN", "starting_structure": "a calculated one from the Alexandria database"}, "ground_state": {"method": "r²SCAN", "program": "dft", "energy_above_hull_meV_per_atom": 91, "magnetic_order": "none"}, "notes_on_the_results": {"notes": ["The free electrons' plasma energy is 8.61 eV (8.8 along a, 8.8 along b and 8.2 along c). With the transitions between bands, the lowest plasmon lies at 10.08 eV, where the mean ε₁ rises through zero and ε₂, with the free electrons' part, is 1.3.", "The mean ε₂ of the transitions between bands is already over 1 at 0.3 eV, the lowest energy that is looked at, so no onset is given. A clear window, in which it stays under 1 just above the plasmon, is looked for only where the plasmon lies under 5 eV.", "At 633 nm, depending on the polarisation, it reflects 78% along a, 78% along b and 76% along c, a contrast of 2 points.", "The absorption of a small sphere of it in water has no strong, clear peak between 0.5 and 5 eV, but rises to 161 μm² per μm³ by 5 eV. The sphere's plasmon needs ε₁ near −3.5 and a small ε₂.", "The remaining notes are on the crystal's structure and ground state.", "The crystal's structure is within 0.1 Å of space group I4/mmm."]}, "run_times": {"this_property": ["r²SCAN single point with independent-particle optics (8 atoms, 400 k-points, 200-point k-mesh for the optics, 121 bands, k·p interpolation between the k-points): 2.0 min on 4 vCPUs (AMD EPYC)."]}}